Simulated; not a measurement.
{"formula": "Ge7Si9", "space_group": "P1", "property": "Seebeck coefficient against doping and temperature", "of": {"carriers": "holes"}, "method": {"name": "Boltzmann equation at a constant relaxation time, on r²SCAN's bands with spin–orbit coupling", "program": "The DFT code and BoltzTraP2 26.3.1", "known_error": "In our tests on 18 doped crystals with gaps under 1 eV in r²SCAN, it missed 76 measured coefficients by 24 μV/K in the median, and nine in ten by under 100."}, "notes": ["BoltzTraP2 interpolated the bands from 549 k-points that symmetry leaves distinct, and misses further points near the edges by about 6 meV.", "Each mass is that of one parabolic band with as many holes and the same conductivity or Seebeck coefficient. Those are of the holes alone, and count the undoped crystal's own among them.", "The values without an axis are for grains of all orientations side by side. In so low a symmetry the axes are the conductivity's principal ones, which are found anew at each doping and temperature.", "While one sign of carrier conducts, the coefficient depends on how the relaxation time changes with energy, and not on its length. The second set of values has scattering in proportion to the density of states, which in doped crystals missed measurements by more, nearly always falling short, and sometimes had the wrong sign.", "Doping only moves the Fermi level in the static crystal's bands, which is crude at 10²¹ per cm³. Phonon drag and polarons are left out, and whether the crystal can be so doped or so heated isn't calculated."], "caution": "Some of these results are doubtful; see the notes after them.", "values": {"net_doping_per_cm3": [1e+18, 1e+19, 1e+20, 1e+21], "seebeck_coefficient_microvolt_per_K": {"300 K": [442, 256, 112, 30], "600 K": [554, 368, 190, 57], "900 K": [194, 406, 240, 80]}, "seebeck_coefficient_with_scattering_by_density_of_states_microvolt_per_K": {"300 K": [343, 167, 64, 22], "600 K": [468, 280, 124, 35], "900 K": [275, 337, 173, 47]}, "seebeck_coefficient_by_axis_microvolt_per_K": {"best conducting": {"300 K": [438, 252, 112, 31], "600 K": [554, 368, 190, 59], "900 K": [187, 407, 241, 81]}, "second": {"300 K": [444, 257, 112, 31], "600 K": [554, 368, 190, 59], "900 K": [194, 406, 240, 81]}, "third": {"300 K": [445, 258, 113, 27], "600 K": [555, 368, 189, 54], "900 K": [203, 405, 237, 77]}}, "conductivity_over_relaxation_time_1e18_per_ohm_m_s": {"300 K": [0.083, 0.83, 8.1, 76], "600 K": [0.082, 0.81, 8.0, 74], "900 K": [0.24, 0.82, 7.9, 72]}, "conductivity_over_relaxation_time_by_axis_1e18_per_ohm_m_s": {"best conducting": {"300 K": [0.087, 0.86, 8.3, 80], "600 K": [0.084, 0.83, 8.2, 78], "900 K": [0.24, 0.84, 8.1, 75]}, "second": {"300 K": [0.084, 0.83, 8.2, 78], "600 K": [0.083, 0.82, 8.1, 77], "900 K": [0.24, 0.84, 8.0, 74]}, "third": {"300 K": [0.079, 0.79, 7.8, 69], "600 K": [0.079, 0.78, 7.8, 68], "900 K": [0.22, 0.79, 7.5, 66]}}, "undoped_seebeck_coefficient_microvolt_per_K": {"600 K": 27, "900 K": 37}, "undoped_seebeck_coefficient_with_scattering_by_density_of_states_microvolt_per_K": {"600 K": 264, "900 K": 171}, "undoped_seebeck_coefficient_by_axis_microvolt_per_K": {"best conducting": {"600 K": 11, "900 K": 27}, "second": {"600 K": 17, "900 K": 38}, "third": {"600 K": 55, "900 K": 48}}, "undoped_conductivity_over_relaxation_time_1e18_per_ohm_m_s": {"600 K": 0.012, "900 K": 0.22}, "undoped_conductivity_over_relaxation_time_by_axis_1e18_per_ohm_m_s": {"best conducting": {"600 K": 0.013, "900 K": 0.23}, "second": {"600 K": 0.013, "900 K": 0.22}, "third": {"600 K": 0.011, "900 K": 0.21}}, "undoped_carriers_of_each_sign_per_cm3": {"600 K": 8e+16, "900 K": 1.5e+18}, "fermi_level_below_the_valence_band_top_eV": {"300 K": [-0.05, 0.01, 0.11, 0.39], "600 K": [-0.18, -0.06, 0.09, 0.39], "900 K": [-0.28, -0.16, 0.04, 0.37]}, "conductivity_mass_in_electron_masses": {"300 K": [0.34, 0.34, 0.35, 0.37], "600 K": [0.35, 0.35, 0.35, 0.38], "900 K": [0.36, 0.36, 0.36, 0.39]}, "seebeck_mass_in_electron_masses": {"300 K": [0.67, 0.71, 0.89, 0.99], "600 K": [0.86, 0.88, 0.94, 0.97], "900 K": [0.94, 0.94, 0.97, 0.93]}, "highest_power_factor_over_relaxation_time_1e10_W_per_m_K2_s": {"300 K": 11, "600 K": 34, "900 K": 59}, "doping_at_that_power_factor_per_cm3": {"300 K": 2e+20, "600 K": 3e+20, "900 K": 4e+20}, "seebeck_coefficient_at_that_power_factor_microvolt_per_K": {"300 K": 78, "600 K": 117, "900 K": 139}, "with_a_coefficient_of_at_least_100_microvolt_per_K": {"highest_power_factor_over_relaxation_time_1e10_W_per_m_K2_s": {"300 K": 10}, "doping_at_that_power_factor_per_cm3": {"300 K": 1e+20}, "seebeck_coefficient_at_that_power_factor_microvolt_per_K": {"300 K": 101}}, "gap_of_these_bands_eV": 0.68}, "structure": {"cell": {"a": 7.83, "b": 9.585, "c": 9.587, "alpha": 109.47, "beta": 90, "gamma": 90.01}, "sites": [["Ge", "1a", 0, 0, 0], ["Ge", "1a", 0, 0.4953, 0.4963], ["Ge", "1a", 0.2442, 0.8694, 0.6216], ["Ge", "1a", 0.2469, 0.622, 0.8729], ["Ge", "1a", 0.2491, 0.123, 0.6189], ["Ge", "1a", 0.4948, 0.2485, 0.9973], ["Ge", "1a", 0.4947, 0.739, 0.4906], ["Ge", "1a", 0.7432, 0.1229, 0.6226], ["Ge", "1a", 0.7436, 0.37, 0.3686], ["Ge", "1a", 0.7436, 0.8731, 0.8743], ["Ge", "1a", 0.7452, 0.1146, 0.3655], ["Ge", "1a", 0.7452, 0.618, 0.8718], ["Ge", "1a", 0.7479, 0.8673, 0.6185], ["Ge", "1a", 0.9973, 0.2507, 0.7508], ["Si", "1a", 0.0002, 0.9923, 0.2475], ["Si", "1a", 0.2445, 0.3745, 0.1251], ["Si", "1a", 0.2456, 0.6203, 0.1237], ["Si", "1a", 0.2468, 0.1185, 0.3669], ["Si", "1a", 0.2484, 0.3664, 0.3689], ["Si", "1a", 0.2484, 0.8731, 0.8729], ["Si", "1a", 0.4918, 0.991, 0.2424], ["Si", "1a", 0.4925, 0.4902, 0.4957], ["Si", "1a", 0.4924, 0.9968, 0.9976], ["Si", "1a", 0.495, 0.2493, 0.7468], ["Si", "1a", 0.4951, 0.4937, 0.7437], ["Si", "1a", 0.495, 0.7433, 0.2414], ["Si", "1a", 0.7465, 0.6215, 0.1236], ["Si", "1a", 0.7477, 0.3743, 0.1206], ["Si", "1a", 0.9972, 0.2521, 0.0023], ["Si", "1a", 0.997, 0.4986, 0.7472], ["Si", "1a", 0.9974, 0.7444, 0.4921], ["Si", "1a", 0.9972, 0.7447, 0.2454]], "relaxed_in": "r²SCAN", "starting_structure": "a calculated one from the Open Quantum Materials Database"}, "ground_state": {"method": "r²SCAN", "program": "dft", "energy_above_hull_meV_per_atom": 9, "magnetic_order": "none"}, "notes_on_the_results": {"notes": ["The undoped crystal's own electrons and holes change the coefficient by 10 μV/K or more up to 10¹⁹ per cm³ at 900 K, and the second set's often at heavier doping and lower temperature too. Those values hang on the gap, and on giving electrons and holes the same relaxation time. r²SCAN usually makes a gap too narrow. HSE06 gives these bands a gap of 1.00 eV.", "The bands have a gap of 0.68 eV, against a gap of 0.73 eV without spin–orbit coupling.", "Within 0.3 eV of their top, the valence bands have maxima at Γ (one valley, shared by 2 bands) and at Γ (one valley, 0.17 eV lower).", "The undoped values hang on the gap, and the coefficient above all on the assumption that electrons and holes have the same relaxation time. At 600 K they hold only for a perfect crystal, since a real one's defects can outnumber so few carriers. At 300 K the gap is too wide for the sums to give them.", "The highest power factor is sought among the dopings of 10¹⁷ to 10²¹ per cm³ that give the coefficient the carriers' own sign, and leave the Fermi level within 0.5 eV of the gap. At 300 K its coefficient is under 100 μV/K in size, so the carriers' own conduction of heat would leave a poor thermoelectric.", "The remaining notes are on the crystal's structure and ground state.", "At its size, the gap in r²SCAN is typically 20 to 40% too narrow, by our tests, and can be under half the real one."]}, "run_times": {"this_property": ["r²SCAN+SOC single point with band energies, 6 runs (32 atoms, 36 k-points): from 4.2 min (bands at 31 k-points) to 10 min (bands at 101 k-points) on 16 vCPUs (Intel Xeon), summing to 42 min.", "BoltzTraP2, band interpolation and Boltzmann transport (32 atoms, 34 bands, 549 irreducible k-points): 27 s on 4 vCPUs (AMD EPYC).", "BoltzTraP2, band interpolation and search for valleys (32 atoms, 34 bands, 549 irreducible k-points): 21 s on 4 vCPUs (AMD EPYC).", "Together these used 11 vCPU-hours."]}}